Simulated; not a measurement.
{"formula": "Fr2RbLuF6", "space_group": "Fm-3m", "property": "refractive index and optical absorption", "method": {"name": "r²SCAN by independent particles, moved to HSE06's gap, without excitons, local fields, phonons or spin–orbit coupling", "program": "dft", "known_error": "In our tests on 54 crystals with direct gaps over 1.2 eV, it missed the refractive index measured below the gap by 3% on average, while Abbe numbers were about a quarter too high, and absorption near the edge was often only half the measured."}, "notes": ["r²SCAN puts lutetium's filled 4f level too high, so it may form the valence top here or mix into it, where a real crystal's doesn't.", "The onsets rest on HSE06's gap, which is too narrow in such halides, and leave out excitons, which lower a real edge and so take back part of that error. In our tests on five, that gap lay from 1.5 eV under the measured edge of absorption to 0.3 above it.", "The remaining notes are on the crystal's structure and ground state.", "Nearly all the compounds of Fr from which the hull is built are copies of like elements' compounds, so a missing competing phase is likelier than usual.", "r²SCAN puts Lu's filled 4f levels above fluorine's 2p band, so a fluoride's gap can be too narrow in r²SCAN. In our tests two Lu fluorides' gaps lay 1.2 to 1.3 eV under those with Y in place of Lu, against 0.2 to 0.3 in HSE06.", "The gap of a halide in r²SCAN is typically 25 to 35% too narrow, by our tests.", "With spin–orbit coupling a gap in r²SCAN is usually too narrow, so it needn't be nearer the real one than the gap without."], "caution": "Some of these results are doubtful; see the notes after them.", "values": {"refractive_index_at_long_wavelengths": 1.49, "electronic_permittivity": 2.23, "refractive_index_at_589_nm": 1.5, "abbe_number": 99, "onset_of_direct_absorption_at_1_per_μm_eV": 8.2, "onset_above_band_gap_eV": 0.43, "onset_of_direct_absorption_at_10_per_μm_eV": 10.01, "direct_absorption_at_589_nm_per_μm": 0, "efficiency_of_an_ideal_solar_cell_0.5_μm_thick_by_direct_absorption_percent": 0.0}, "structure": {"cell": {"a": 9.632}, "sites": [["Fr", "8c", 0.25, 0.25, 0.25], ["Rb", "4a", 0, 0, 0], ["Lu", "4b", 0.5, 0.5, 0.5], ["F", "24e", 0.2789, 0, 0]], "relaxed_in": "r²SCAN", "starting_structure": "a guess, made by putting other elements into another crystal's structure, with its cell estimated from like compounds, by learned potentials and a fit to DFT's volumes"}, "ground_state": {"method": "r²SCAN", "program": "dft", "energy_above_hull_meV_per_atom": 0, "magnetic_order": "none"}, "notes_on_the_results": {"notes": ["Every transition is moved up by 2.13 eV, which makes the least direct gap 7.79 eV, as in HSE06. That is also its band gap, to within 0.02 eV.", "The transition across r²SCAN's least direct gap, at Γ, is weak: its Kane energy 2|p|²/m is 0.71 eV, as a mean over polarisations. That is summed over the 3 transitions within about 0.03 eV of the lowest. The first transition at that point whose mean Kane energy is 1 eV or more lies 1.60 eV higher.", "Direct absorption that is under 1 per μm, but can still matter in a thick piece, begins at the least direct gap of 7.79 eV.", "Up to 15 eV, the mean ε₂, smoothed by 0.1 eV, has peaks of 1.5 at 11.1 eV and 2.7 at 12.7 eV.", "Spin–orbit coupling, which is left out, narrows the least direct gap by 0.18 eV, and may move the onsets by as much."]}, "run_times": {"this_property": ["HSE06 single point with band energies (10 atoms, 3×3×3 k-mesh, bands at 3 k-points): 19 s on 16 vCPUs (Intel Xeon).", "r²SCAN single point with independent-particle optics, 2 runs (10 atoms, 4×4×4 k-mesh): 15 s (1 k-point for the optics, 33 empty bands) and 2.1 min (51 empty bands, k·p interpolation between the k-points) on 4 vCPUs (Intel Xeon).", "Together these used 15 vCPU-minutes."]}}